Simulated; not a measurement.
{"guest": "C", "face": "TaSi₂(10-12)", "about": "C in place of Si, from the face inwards. That bears on whether it gathers at the face of a growing film of TaSi2, or is buried in it. The face was cut from the crystal with a = 4.80, c = 6.59 Å, with Si outermost.", "method": "Plane-wave PAW DFT in VASP 6.6.1, with its usual datasets at 450 eV. rev-vdW-DF2 made the structures, from the proposals of the learned potential PET-MAD. RPBE, BEEF-vdW and r²SCAN+rVV10 are single points on those, with all lengths scaled to each one's own lattice. The face is an ideal one, in a small cell with no other defect, and energies are electronic unless they say otherwise. The slab is Ta24Si52, 10.2 Å thick with its lowest 24 atoms held, in a cell of 1.02 nm² by 23.9 Å. Its k-mesh is 2×2 shifted for structures and 4×3 shifted for energies, which are extrapolated from a Gaussian smearing of 0.2 eV, and have a dipole correction. The slab's runs have no spin, and each state was tested for a magnet from one start in rev-vdW-DF2. As the clean slab relaxed, an atom moved by 0.37 Å from the ideal cut. Against rev-vdW-DF2's, lengths are +0.6% in RPBE, +0.0% in BEEF-vdW, -0.5% in r²SCAN+rVV10. The guest is counted from CH4 less 2 H2, in the gas, and the atom that it replaces from solid Si, which needn't be in equilibrium with this compound.", "search": "One Si atom was replaced in each of 4 of its planes. At each site, PET-MAD relaxed 32 starts up to 1.5 Å off the site, and DFT the lowest one or two that stayed within 2.4 Å of it and left the other atoms on theirs. Any structure in which whole planes of the film had slid was set aside, even if lower, since these values are for the unfaulted film. The guest may be lower between the atoms, on top of the face, or where a neighbour has filled the site, none of which is sought here, and nor is any barrier.", "known_errors": ["Our check against measurements, mostly quoted ones, had only lone atoms in pure metals, with no halogen and only two on a lattice site. It added the interstitials' zero-point energies. For the deepest H's energy against the enthalpy of solution in the bulk, in 14 cases (H), rev-vdW-DF2 was off by a mean 0.11 eV (24% of their mean size), and by 21% in the changes between them, which met our mark. The first figure is 42% in RPBE, 52% in BEEF-vdW and 23% in r²SCAN+rVV10. For the face's state against the deepest, beside the enthalpy of segregation, in 15 cases (C, S, Si and H), rev-vdW-DF2 was off by a mean 0.29 eV (23% of their mean size), and by 56% in the changes between them, which missed our mark. The first figure is 25% in RPBE, 25% in BEEF-vdW and 30% in r²SCAN+rVV10. Those on a lattice site were off by 0.70 eV (50%) and 0.75 eV (79%), against measurements that we had marked beforehand as weak.", "In random samples, the differences between a case's states and tops moved by a mean 0.01 eV (1% of their mean size) and at most 0.10 eV, in 174 cases, with two more k-points each way in rev-vdW-DF2. Lone atoms' formation energies then moved by a mean 0.01 eV (1% of their mean size) and at most 0.14 eV, in 171 cases. The Bader charges' grid wasn't tested.", "Our DFT code, a second code with its own datasets, differed on the energies between states and tops by a mean 0.02 eV (1% of their mean size) and at most 0.14 eV, in 122 cases, and in r²SCAN+rVV10 by a mean 0.02 eV (1% of their mean size) and at most 0.15 eV, in 122 cases. It didn't repeat the formation energies.", "On lattice sites, a larger slab moved those differences in rev-vdW-DF2 by a mean 0.11 eV (13% of their mean size) and at most 0.53 eV, in 18 cases, and the formation energies by a mean 0.09 eV (5% of their mean size) and at most 0.59 eV, in 20 cases.", "Between the atoms, a larger slab moved those differences in rev-vdW-DF2 by a mean 0.08 eV (4% of their mean size) and at most 0.37 eV, in 9 cases, and the formation energies by a mean 0.05 eV (4% of their mean size) and at most 0.20 eV, in 9 cases.", "With three times the starts, on the same potential, 1 of 119 states and 1 of 15 tops were new or over 0.05 eV lower."], "sites": [{"site_under_the_outermost_atoms_Å": 0.0, "the_guest_lies": "in the site", "formation_energy_eV": {"rev-vdW-DF2": 3.2, "RPBE": 3.53, "BEEF-vdW": 3.27, "r²SCAN+rVV10": 3.43, "range": "0.33 eV, 10% of their mean size", "signs": "agree"}, "energy_over_that_at_4.2_Å_eV": {"rev-vdW-DF2": -0.89, "RPBE": -1.04, "BEEF-vdW": -1.04, "r²SCAN+rVV10": -1.07, "range": "0.18 eV, 18% of their mean size", "signs": "agree"}, "in_rev-vdW-DF2": {"move_off_the_site_Å": 0.61, "height_over_the_clean_face's_outermost_atoms_Å": -0.59, "nearest_neighbours_Å": {"Si": [2.1, 2.13], "Ta": [2.28, 2.29]}, "bader_charge_e": -1.54, "largest_move_of_a_film_atom_Å": 0.15, "it_and_its_neighbours_Å": "C 0.00 0.00 -0.59; Si -1.29 -1.06 -1.85; Si -0.19 1.97 -1.39; Ta 2.13 0.81 -0.80; Ta 1.02 -1.96 -1.20"}}, {"site_under_the_outermost_atoms_Å": 0.4, "the_guest_lies": "beside or over the vacancy, rather than in it", "formation_energy_eV": {"rev-vdW-DF2": 3.2, "RPBE": 3.42, "BEEF-vdW": 3.22, "r²SCAN+rVV10": 3.38, "range": "0.22 eV, 7% of their mean size", "signs": "agree"}, "energy_over_that_at_4.2_Å_eV": {"rev-vdW-DF2": -0.89, "RPBE": -1.15, "BEEF-vdW": -1.09, "r²SCAN+rVV10": -1.13, "range": "0.26 eV, 24% of their mean size", "signs": "agree"}, "in_rev-vdW-DF2": {"move_off_the_site_Å": 1.82, "height_over_the_clean_face's_outermost_atoms_Å": -0.69, "nearest_neighbours_Å": {"Si": [1.94, 1.95], "Ta": [2.07, 2.38]}, "bader_charge_e": -1.86, "largest_move_of_a_film_atom_Å": 0.25, "it_and_its_neighbours_Å": "C 0.00 0.00 -0.69; Si -0.38 -1.91 -0.66; Si -0.60 0.03 -2.54; Ta 0.80 1.84 -1.21; Ta 1.97 -1.03 -1.55"}}, {"site_under_the_outermost_atoms_Å": 1.9, "the_guest_lies": "beside or over the vacancy, rather than in it", "formation_energy_eV": {"rev-vdW-DF2": 3.09, "RPBE": 3.48, "BEEF-vdW": 3.26, "r²SCAN+rVV10": 3.33, "range": "0.39 eV, 12% of their mean size", "signs": "agree"}, "energy_over_that_at_4.2_Å_eV": {"rev-vdW-DF2": -1.0, "RPBE": -1.09, "BEEF-vdW": -1.05, "r²SCAN+rVV10": -1.18, "range": "0.18 eV, 17% of their mean size", "signs": "agree"}, "in_rev-vdW-DF2": {"move_off_the_site_Å": 1.17, "height_over_the_clean_face's_outermost_atoms_Å": -0.76, "nearest_neighbours_Å": {"Si": [1.95, 1.95], "Ta": [2.19, 2.28]}, "bader_charge_e": -1.84, "largest_move_of_a_film_atom_Å": 0.14, "it_and_its_neighbours_Å": "C 0.00 0.00 -0.76; Si 0.29 -1.88 -0.34; Si 1.37 1.17 0.00; Ta -0.98 1.95 -0.80; Ta -2.09 -0.79 -1.19"}}, {"site_under_the_outermost_atoms_Å": 4.2, "the_guest_lies": "in the site", "formation_energy_eV": {"rev-vdW-DF2": 4.09, "RPBE": 4.56, "BEEF-vdW": 4.31, "r²SCAN+rVV10": 4.51, "range": "0.47 eV, 11% of their mean size", "signs": "agree"}, "in_rev-vdW-DF2": {"move_off_the_site_Å": 0.22, "height_over_the_clean_face's_outermost_atoms_Å": -4.13, "nearest_neighbours_Å": {"Ta": [2.25, 2.37, 2.54], "Si": [2.57, 2.68, 2.75]}, "bader_charge_e": -1.13, "largest_move_of_a_film_atom_Å": 0.33, "it_and_its_neighbours_Å": "C 0.00 0.00 -4.13; Ta 0.10 0.30 -1.90; Ta -1.02 -0.69 -6.15; Ta -2.22 -0.97 -3.38; Si 1.31 -1.75 -5.49; Si 0.18 2.54 -3.31; Si 0.05 -2.19 -2.47"}}], "run_times": ["rev-vdW-DF2 single points on a crystal at several volumes in VASP, 2 runs (2 to 9 atoms): 395 to 716 s each on 16 vCPUs (AMD EPYC).", "RPBE single points on a crystal at several volumes in VASP, 2 runs (2 to 9 atoms): 23 to 119 s each on 16 vCPUs (AMD EPYC).", "BEEF-vdW single points on a crystal at several volumes in VASP, 2 runs (2 to 9 atoms): 395 to 758 s each on 16 vCPUs (AMD EPYC).", "r²SCAN+rVV10 single points on a crystal at several volumes in VASP, 2 runs (2 to 9 atoms): 367 to 454 s each on 16 vCPUs (AMD EPYC).", "a search with the learned potential PET-MAD, 5 runs (76 atoms): 63 to 99 s each on 16 vCPUs (AMD EPYC).", "rev-vdW-DF2 relaxation of a slab in VASP, with the learned potential PET-MAD choosing the steps, 9 runs (76 atoms): 401 to 835 s each on 16 vCPUs (AMD EPYC, Intel Xeon).", "rev-vdW-DF2 single point on a slab in VASP, with Bader's charges by critic2, 6 runs (76 atoms): 471 to 570 s each on 16 vCPUs (AMD EPYC, Intel Xeon).", "RPBE, BEEF-vdW and r²SCAN+rVV10 single points on a slab in VASP, 5 runs (76 atoms): 1,708 to 2,891 s each on 16 vCPUs (AMD EPYC, Intel Xeon).", "rev-vdW-DF2 test for spin in VASP, 5 runs (76 atoms): 666 to 1,173 s each on 16 vCPUs (AMD EPYC, Intel Xeon).", "rev-vdW-DF2 relaxation of a molecule, and its single points in four functionals, in VASP, 2 runs (2 to 5 atoms): 132 to 153 s each on 16 vCPUs (AMD EPYC)."]}